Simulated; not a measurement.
{"series": "Capture at the (+3/+2) level of v_O in crystalline InGaZnO₄, with Ga and Zn ordered in rows, alone and with a neighbouring defect", "what_changes": "the neighbour", "about": "These values are gathered from the members' own records, and the series may have further members that aren't given here. A pair of members is compared in the methods that have both. The methods disagree on it if two put it in opposite orders, each by more than any stated margin, and it's otherwise too close to tell if one is within that margin. Signs are counted likewise. A percentage is null where the mean size is within the margin. Agreement between methods doesn't show that they're right.", "quantities": [{"quantity": "the level above the valence band, in eV", "methods_and_checks": ["DFT, in supercells of 120 to 224 sites, with the screened hybrid HSE06, r²SCAN with 1/ε∞ of exact exchange (DD-r²SCAN), the middle-range hybrid HISS and plain r²SCAN. Each has its own band edges and its own curves, along the line between the two charges' minima. A small v is a vacancy. HSE06's levels passed their lab check, missing 55 measured ones, mostly in Si, Ge and GaN, by 0.13 eV on average (10% of the gap), while HISS's and r²SCAN's failed it. HSE06's differences within a host missed by 0.14 eV, nearly their own mean size, its only three in oxides were about 0.4 eV too shallow, and no gate oxide or silicon nitride was checked."], "members": [{"member": "v_O–v_O", "note": "It lies on site 2 of O's 4 kinds (1 Ga and 3 In at a mean 2.15 Å in the crystal) and site 2 of O's 4 kinds (1 Ga and 3 In at a mean 2.15 Å in the crystal). +3 is never the stable charge.", "HSE06": 1.49, "DD-r²SCAN": 2.05, "HISS": 2.07, "r²SCAN": 0.6}, {"member": "v_O–H_i", "note": "It lies on site 2 of O's 4 kinds (1 Ga and 3 In at a mean 2.15 Å in the crystal). +2 is never the stable charge. Its own record has further notes.", "HSE06": 2.62, "HISS": 3.35, "r²SCAN": 1.57}, {"member": "N_O–v_O", "note": "It lies on site 3 of O's 4 kinds (2 Ga and 2 Zn at a mean 2.03 Å in the crystal) and site 4 of O's 4 kinds (3 In and 1 Zn at a mean 2.12 Å in the crystal). +3 is never the stable charge. Its own record has further notes. Its +3 is a form that was reached from a neighbouring charge, 0.27 eV (9% of the gap) under the search's, and other members may have such a form uncounted. It's outside the gap in r²SCAN.", "HSE06": 0.72, "r²SCAN": -0.47}, {"member": "Al_Zn–v_O", "note": "It lies on site 4 of O's 4 kinds (3 In and 1 Zn at a mean 2.12 Å in the crystal). +2 is never the stable charge. Its own record has further notes.", "HSE06": 2.49, "DD-r²SCAN": 3.09, "HISS": 3.22, "r²SCAN": 1.46}, {"member": "Si_Ga–v_O", "note": "It lies on site 2 of O's 4 kinds (1 Ga and 3 In at a mean 2.15 Å in the crystal). +2 is never the stable charge. Its own record has further notes.", "HSE06": 2.71, "DD-r²SCAN": 3.32, "r²SCAN": 1.65}, {"member": "Ga_Zn–v_O", "note": "It lies on site 4 of O's 4 kinds (3 In and 1 Zn at a mean 2.12 Å in the crystal). +2 is never the stable charge. Its own record has further notes.", "HSE06": 2.42, "DD-r²SCAN": 3.02, "HISS": 3.15, "r²SCAN": 1.39}, {"member": "Sn_In–v_O", "note": "It lies on site 1 of In's 2 kinds (6 O at a mean 2.19 Å in the crystal) and site 2 of O's 4 kinds (1 Ga and 3 In at a mean 2.15 Å in the crystal). +2 is never the stable charge. Its own record has further notes.", "HSE06": 2.44, "DD-r²SCAN": 3.04, "HISS": 3.17, "r²SCAN": 1.38}, {"member": "Hf_In–v_O", "note": "It lies on site 1 of In's 2 kinds (6 O at a mean 2.19 Å in the crystal) and site 2 of O's 4 kinds (1 Ga and 3 In at a mean 2.15 Å in the crystal). +2 is never the stable charge. Its own record has further notes.", "HSE06": 2.72, "DD-r²SCAN": 3.31, "HISS": 3.44, "r²SCAN": 1.67}], "agreement": {"margin": 0.03, "all methods": {"on_each_member's_sign": {"agree": 7, "disagree": 1}, "on_each_pair's_order": {"agree": 26, "disagree": 0, "too_close_to_tell": 2}}, "r²SCAN against HSE06": {"on_each_member's_sign": {"agree": 7, "disagree": 1}, "on_each_pair's_order": {"agree": 26, "disagree": 0, "too_close_to_tell": 2}, "mean_difference": -1.05, "mean_absolute_difference_as_percent_of_the_mean_size": 47.5, "mean_absolute_difference_in_changes_between_members_as_percent_of_their_mean_size": 11.3}, "DD-r²SCAN against HSE06": {"on_each_member's_sign": {"agree": 6, "disagree": 0}, "on_each_pair's_order": {"agree": 13, "disagree": 0, "too_close_to_tell": 2}, "mean_difference": 0.593, "mean_absolute_difference_as_percent_of_the_mean_size": 24.9, "mean_absolute_difference_in_changes_between_members_as_percent_of_their_mean_size": 4.0}, "HISS against HSE06": {"on_each_member's_sign": {"agree": 6, "disagree": 0}, "on_each_pair's_order": {"agree": 14, "disagree": 0, "too_close_to_tell": 1}, "mean_difference": 0.703, "mean_absolute_difference_as_percent_of_the_mean_size": 29.8, "mean_absolute_difference_in_changes_between_members_as_percent_of_their_mean_size": 11.5}}}, {"quantity": "the mean of the two charges' relaxation energies, in eV", "methods_and_checks": ["DFT, in supercells of 120 to 224 sites, with the screened hybrid HSE06, r²SCAN with 1/ε∞ of exact exchange (DD-r²SCAN), the middle-range hybrid HISS and plain r²SCAN. Each has its own band edges and its own curves, along the line between the two charges' minima. A small v is a vacancy. These missed their lab check: 20 in HSE06, mostly in GaN, were too large by 0.17 eV on average (53% of their mean), as an offset and not a factor, though changes within a host were good to 28%."], "members": [{"member": "v_O–v_O", "note": "It lies on site 2 of O's 4 kinds (1 Ga and 3 In at a mean 2.15 Å in the crystal) and site 2 of O's 4 kinds (1 Ga and 3 In at a mean 2.15 Å in the crystal). +3 is never the stable charge.", "HSE06": 0.96, "HISS": 1.13, "r²SCAN": 0.81}, {"member": "v_O–H_i", "note": "It lies on site 2 of O's 4 kinds (1 Ga and 3 In at a mean 2.15 Å in the crystal). +2 is never the stable charge. Its own record has further notes. HSE06's, HISS's and r²SCAN's rest on an extended curve.", "HSE06": 0.8, "r²SCAN": 0.68}, {"member": "N_O–v_O", "note": "It lies on site 3 of O's 4 kinds (2 Ga and 2 Zn at a mean 2.03 Å in the crystal) and site 4 of O's 4 kinds (3 In and 1 Zn at a mean 2.12 Å in the crystal). +3 is never the stable charge. Its own record has further notes. Its +3 is a form that was reached from a neighbouring charge, 0.27 eV (9% of the gap) under the search's, and other members may have such a form uncounted. HSE06's and r²SCAN's rest on an extended curve."}, {"member": "Al_Zn–v_O", "note": "It lies on site 4 of O's 4 kinds (3 In and 1 Zn at a mean 2.12 Å in the crystal). +2 is never the stable charge. Its own record has further notes. HSE06's, DD-r²SCAN's, HISS's and r²SCAN's rest on an extended curve.", "DD-r²SCAN": 0.95, "r²SCAN": 0.75}, {"member": "Si_Ga–v_O", "note": "It lies on site 2 of O's 4 kinds (1 Ga and 3 In at a mean 2.15 Å in the crystal). +2 is never the stable charge. Its own record has further notes. HSE06's, DD-r²SCAN's and r²SCAN's rest on an extended curve.", "DD-r²SCAN": 0.96}, {"member": "Ga_Zn–v_O", "note": "It lies on site 4 of O's 4 kinds (3 In and 1 Zn at a mean 2.12 Å in the crystal). +2 is never the stable charge. Its own record has further notes. HSE06's, DD-r²SCAN's, HISS's and r²SCAN's rest on an extended curve.", "DD-r²SCAN": 0.94, "HISS": 1.0}, {"member": "Sn_In–v_O", "note": "It lies on site 1 of In's 2 kinds (6 O at a mean 2.19 Å in the crystal) and site 2 of O's 4 kinds (1 Ga and 3 In at a mean 2.15 Å in the crystal). +2 is never the stable charge. Its own record has further notes. HSE06's, DD-r²SCAN's, HISS's and r²SCAN's rest on an extended curve."}, {"member": "Hf_In–v_O", "note": "It lies on site 1 of In's 2 kinds (6 O at a mean 2.19 Å in the crystal) and site 2 of O's 4 kinds (1 Ga and 3 In at a mean 2.15 Å in the crystal). +2 is never the stable charge. Its own record has further notes. HSE06's, DD-r²SCAN's, HISS's and r²SCAN's rest on an extended curve.", "HSE06": 0.92, "DD-r²SCAN": 1.07}]}, {"quantity": "the classical barrier to capturing an electron, in eV, where the level is in the gap and the curves give one under 2.5", "methods_and_checks": ["DFT, in supercells of 120 to 224 sites, with the screened hybrid HSE06, r²SCAN with 1/ε∞ of exact exchange (DD-r²SCAN), the middle-range hybrid HISS and plain r²SCAN. Each has its own band edges and its own curves, along the line between the two charges' minima. A small v is a vacancy. These missed their lab check: half of 16 in HSE06 were 0.12 to 2.3 eV where the measured activation energy is under 0.09, so a high one doesn't show that the real capture is slow."], "members": [{"member": "v_O–v_O", "note": "It lies on site 2 of O's 4 kinds (1 Ga and 3 In at a mean 2.15 Å in the crystal) and site 2 of O's 4 kinds (1 Ga and 3 In at a mean 2.15 Å in the crystal). +3 is never the stable charge. DD-r²SCAN's and HISS's rest on an extended curve.", "r²SCAN": 0.09}, {"member": "v_O–H_i", "note": "It lies on site 2 of O's 4 kinds (1 Ga and 3 In at a mean 2.15 Å in the crystal). +2 is never the stable charge. Its own record has further notes. HSE06's, HISS's and r²SCAN's rest on an extended curve.", "HSE06": 0.03, "HISS": 0.01, "r²SCAN": 0.06}, {"member": "N_O–v_O", "note": "It lies on site 3 of O's 4 kinds (2 Ga and 2 Zn at a mean 2.03 Å in the crystal) and site 4 of O's 4 kinds (3 In and 1 Zn at a mean 2.12 Å in the crystal). +3 is never the stable charge. Its own record has further notes. Its +3 is a form that was reached from a neighbouring charge, 0.27 eV (9% of the gap) under the search's, and other members may have such a form uncounted. HSE06's rests on an extended curve."}, {"member": "Al_Zn–v_O", "note": "It lies on site 4 of O's 4 kinds (3 In and 1 Zn at a mean 2.12 Å in the crystal). +2 is never the stable charge. Its own record has further notes. HSE06's, DD-r²SCAN's, HISS's and r²SCAN's rest on an extended curve.", "HSE06": 0.02, "DD-r²SCAN": 0.01, "HISS": 0.0, "r²SCAN": 0.04}, {"member": "Si_Ga–v_O", "note": "It lies on site 2 of O's 4 kinds (1 Ga and 3 In at a mean 2.15 Å in the crystal). +2 is never the stable charge. Its own record has further notes. HSE06's, DD-r²SCAN's and r²SCAN's rest on an extended curve.", "HSE06": 0.05, "DD-r²SCAN": 0.0}, {"member": "Ga_Zn–v_O", "note": "It lies on site 4 of O's 4 kinds (3 In and 1 Zn at a mean 2.12 Å in the crystal). +2 is never the stable charge. Its own record has further notes. HSE06's, DD-r²SCAN's, HISS's and r²SCAN's rest on an extended curve.", "HSE06": 0.01, "DD-r²SCAN": 0.02, "HISS": 0.0, "r²SCAN": 0.03}, {"member": "Sn_In–v_O", "note": "It lies on site 1 of In's 2 kinds (6 O at a mean 2.19 Å in the crystal) and site 2 of O's 4 kinds (1 Ga and 3 In at a mean 2.15 Å in the crystal). +2 is never the stable charge. Its own record has further notes. HSE06's, DD-r²SCAN's, HISS's and r²SCAN's rest on an extended curve.", "HSE06": 0.06, "DD-r²SCAN": 0.0, "HISS": 0.02}, {"member": "Hf_In–v_O", "note": "It lies on site 1 of In's 2 kinds (6 O at a mean 2.19 Å in the crystal) and site 2 of O's 4 kinds (1 Ga and 3 In at a mean 2.15 Å in the crystal). +2 is never the stable charge. Its own record has further notes. HSE06's, DD-r²SCAN's, HISS's and r²SCAN's rest on an extended curve.", "HSE06": 0.08, "DD-r²SCAN": 0.01, "HISS": 0.05}]}, {"quantity": "the classical barrier to capturing a hole, in eV, where the level is in the gap and the curves give one under 2.5", "methods_and_checks": ["DFT, in supercells of 120 to 224 sites, with the screened hybrid HSE06, r²SCAN with 1/ε∞ of exact exchange (DD-r²SCAN), the middle-range hybrid HISS and plain r²SCAN. Each has its own band edges and its own curves, along the line between the two charges' minima. A small v is a vacancy. These missed their lab check: half of 16 in HSE06 were 0.12 to 2.3 eV where the measured activation energy is under 0.09, so a high one doesn't show that the real capture is slow."], "members": [{"member": "v_O–v_O", "note": "It lies on site 2 of O's 4 kinds (1 Ga and 3 In at a mean 2.15 Å in the crystal) and site 2 of O's 4 kinds (1 Ga and 3 In at a mean 2.15 Å in the crystal). +3 is never the stable charge.", "HSE06": 0.06, "r²SCAN": 0.02}, {"member": "v_O–H_i", "note": "It lies on site 2 of O's 4 kinds (1 Ga and 3 In at a mean 2.15 Å in the crystal). +2 is never the stable charge. Its own record has further notes."}, {"member": "N_O–v_O", "note": "It lies on site 3 of O's 4 kinds (2 Ga and 2 Zn at a mean 2.03 Å in the crystal) and site 4 of O's 4 kinds (3 In and 1 Zn at a mean 2.12 Å in the crystal). +3 is never the stable charge. Its own record has further notes. Its +3 is a form that was reached from a neighbouring charge, 0.27 eV (9% of the gap) under the search's, and other members may have such a form uncounted."}, {"member": "Al_Zn–v_O", "note": "It lies on site 4 of O's 4 kinds (3 In and 1 Zn at a mean 2.12 Å in the crystal). +2 is never the stable charge. Its own record has further notes."}, {"member": "Si_Ga–v_O", "note": "It lies on site 2 of O's 4 kinds (1 Ga and 3 In at a mean 2.15 Å in the crystal). +2 is never the stable charge. Its own record has further notes."}, {"member": "Ga_Zn–v_O", "note": "It lies on site 4 of O's 4 kinds (3 In and 1 Zn at a mean 2.12 Å in the crystal). +2 is never the stable charge. Its own record has further notes.", "r²SCAN": 0.08}, {"member": "Sn_In–v_O", "note": "It lies on site 1 of In's 2 kinds (6 O at a mean 2.19 Å in the crystal) and site 2 of O's 4 kinds (1 Ga and 3 In at a mean 2.15 Å in the crystal). +2 is never the stable charge. Its own record has further notes."}, {"member": "Hf_In–v_O", "note": "It lies on site 1 of In's 2 kinds (6 O at a mean 2.19 Å in the crystal) and site 2 of O's 4 kinds (1 Ga and 3 In at a mean 2.15 Å in the crystal). +2 is never the stable charge. Its own record has further notes."}]}]}